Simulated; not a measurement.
{"formula": "Sr2Ir2Ge2B", "space_group": "C2/m", "property": "plasma frequency and Fermi velocity", "method": {"name": "r²SCAN", "program": "The DFT code and BoltzTraP2 26.3.1", "known_error": "In our tests on 28 metals, its plasma frequencies missed the measured ones by 13% in the median and were mostly too high, most of all in the magnets Fe and FeSn, at 1.7 and 2.6 times the measured."}, "notes": ["BoltzTraP2 interpolated the bands from 418 irreducible k-points. The sums over the Fermi surface are at 300 K, without spin–orbit coupling. The plasma frequency is Drude's, unscreened. All electrons are taken to have one mean free path λ, which isn't calculated. Correlations that make electrons heavier are left out."], "values": {"plasma_frequency_eV": 3.29, "rms_fermi_velocity_1e5_m_per_s": 5.51, "resistivity_times_mean_free_path_1e-16_ohm_m2": 26.2, "lowest_plasma_frequency_eV": 1.77, "highest_plasma_frequency_eV": 4.79, "resistivity_times_mean_free_path_along_best_axis_1e-16_ohm_m2": 12.9, "resistivity_times_mean_free_path_along_worst_axis_1e-16_ohm_m2": 78.4}, "structure": {"cell": {"a": 11.587, "b": 4.296, "c": 7.464, "beta": 127.78}, "sites": [["Sr", "4i", 0.4384, 0, 0.6908], ["Ir", "4i", 0.1933, 0, 0.0799], ["Ge", "4i", 0.1831, 0, 0.7402], ["B", "2a", 0, 0, 0]], "relaxed_in": "r²SCAN", "starting_structure": "a calculated one from the Alexandria database"}, "ground_state": {"method": "r²SCAN", "program": "dft", "energy_above_hull_meV_per_atom": 0, "magnetic_order": "none"}, "notes_on_the_results": {"notes": ["The plasma frequency is 4.79 eV along b, 2.53 at 11° from the normal to the bc plane and 1.77 at 11° from c, with a root mean square of 3.29. On their own k-mesh, these sums have 0.29 states per eV and atom at the Fermi level.", "The resistivity times λ is 12.9 × 10⁻¹⁶ Ω m² along b, 41.0 at 15° from the normal to the bc plane and 78.4 at 15° from c, with a harmonic mean of 26.2."]}, "run_times": {"this_property": ["r²SCAN single point with band energies, 3 runs (7 atoms, 360 k-points): from 9 s (bands at 137 k-points) to 13 s (bands at 320 k-points) on 16 vCPUs (AMD EPYC), summing to 33 s.", "BoltzTraP2, band interpolation and Boltzmann transport, 2 runs (7 atoms, 3 bands): 5 s (137 irreducible k-points) and 6 s (418 irreducible k-points) on 4 vCPUs (AMD EPYC).", "Together these used 9.5 vCPU-minutes."]}}